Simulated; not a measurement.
{"formula": "CuNiMnS4", "space_group": "Imma", "property": "band gap", "method": {"name": "HSE06, without phonons or spin–orbit coupling", "program": "dft", "known_error": "In our tests HSE06 left no gap in two magnets that are measured to have one of about 1 eV or more."}, "notes": ["The calculation keeps the crystal's symmetry, so it could miss a gap that needs orbitals or charges to order, or atoms to pair.", "The remaining notes are on the crystal's structure and ground state.", "Without a U, r²SCAN can turn an insulating sulfide or selenide with moments into a metal, as r²SCAN did GaV₄S₈ in our tests, though most such metals had no gap in HSE06 either.", "r²SCAN can give a metal moments that are too large, or that the real one lacks, and can choose the wrong order."], "values": {"band_gap_eV": 0.0}, "structure": {"cell": {"a": 6.83, "b": 6.876, "c": 9.62}, "sites": [["Cu", "4e", 0, 0.25, 0.6225], ["Ni", "4a", 0, 0, 0], ["Mn", "4c", 0.25, 0.25, 0.25], ["S", "8h", 0, 0.0171, 0.2404], ["S", "8i", 0.2295, 0.25, 0.0094]], "relaxed_in": "r²SCAN", "starting_structure": "a calculated one from the Alexandria database"}, "ground_state": {"method": "r²SCAN", "program": "dft", "energy_above_hull_meV_per_atom": 2, "band_gap_eV": 0.0, "magnetic_order": "ferrimagnetic"}, "notes_on_the_results": {"notes": ["Neither spin has a gap at the Fermi level in HSE06."]}, "run_times": {"this_property": ["HSE06 single point with band energies, 2 runs (14 atoms, 4×4×4 k-mesh, bands at 11 k-points, spin-polarised): 58 to 73 s each on 16 vCPUs (AMD EPYC).", "PBEsol+U single point, 6 runs (14 atoms, 16 k-points, spin-polarised): 8 to 27 s each on 4 vCPUs (AMD EPYC), summing to 85 s.", "PBEsol+U search for the lowest filling of the orbitals (14 atoms, 16 k-points, spin-polarised, light settings): 18 s on 4 vCPUs (AMD EPYC).", "Together these used 42 vCPU-minutes."]}}